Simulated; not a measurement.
{"formula": "Ni7Rh2Cu2", "space_group": "P-1", "property": "orbital make-up of the electronic states", "method": {"name": "r²SCAN, with Löwdin's projections of the states", "program": "our DFT code", "known_error": "In our tests on 61 crystals, our DFT code and VASP agreed within 0.05 eV on a centre and 1 point on a share nine times in ten, but another choice of orbitals often changes a share by 10 to 60% of itself, and typically moves a centre by 0.1 eV, or by 0.3 for an early metal's d and 0.7 for a metal's p."}, "notes": ["Our DFT code projects the states on free atoms' orbitals, made orthogonal by Löwdin's method, and our own script averages over energy, so counts and shares are approximate.", "A shell's centre is the mean energy of the middle 80% of its filled states, over all its element's atoms, and its marks are the means around their 10% and 90% points. Its count includes its share of the bonds, so a formally empty shell has one too.", "Energies are from the Fermi level, and states are counted down to −12 eV. A shell may have gaps between its marks, so its centre is a mean and needn't be a level. Weight in a distant band can pull a mark far out, and the centre too.", "Densities of states are of both spins, and are converged to about 5%, except beside narrow peaks and in dips. Those at the Fermi level are averaged over about 0.1 eV, so beside a steep edge they take in its tail.", "The rest of the states lies in shells that aren't named, such as most elements' outer s, or in no orbital, as between the atoms. Most metals' empty p shells aren't projected on, so their neighbours' counts and shares take in part of that weight.", "The remaining notes are on the crystal's structure and ground state.", "r²SCAN can give a metal moments that are too large, or that the real one lacks, and can choose the wrong order."], "caution": "The crystal's structure or ground state is in some doubt; see the notes after the results.", "structure": {"cell": {"a": 4.363, "b": 5.643, "c": 5.665, "alpha": 107.58, "beta": 97.09, "gamma": 104.81}, "sites": [["Ni", "1a", 0, 0, 0], ["Ni", "2i", 0.1816, 0.7357, 0.6423], ["Ni", "2i", 0.2736, 0.0853, 0.4563], ["Ni", "2i", 0.4582, 0.8276, 0.0951], ["Rh", "2i", 0.3638, 0.4513, 0.2707], ["Cu", "2i", 0.0849, 0.3564, 0.8133]], "relaxed_in": "r²SCAN", "starting_structure": "a calculated one from the Alexandria database"}, "values": {"filled_shells": {"Ni 3d": {"electrons_per_atom": 8.8, "centre_eV": -2.2, "lower_mark_eV": -4.2, "upper_mark_eV": -0.7}, "Rh 4d": {"electrons_per_atom": 8.4, "centre_eV": -3.07, "lower_mark_eV": -5.3, "upper_mark_eV": -0.7}, "Cu 3d": {"electrons_per_atom": 9.7, "centre_eV": -3.01, "lower_mark_eV": -4.6, "upper_mark_eV": -1.3}}, "states_at_the_fermi_level_per_eV_per_atom": 0.96, "mean_states_per_eV_per_atom_in_ranges_from_the_fermi_level": {"−1.5 to 0 eV": 1.72, "−0.3 to 0 eV": 0.97, "0 to 0.3 eV": 1.0, "0 to 1.5 eV": 0.63}, "shares_at_the_fermi_level_percent": {"Ni 3d": 69, "Rh 4d": 17, "Cu 3d": 5, "the rest": 9}, "states_at_the_fermi_level_per_eV_per_atom_of_its_element": {"Ni 3d": 1.03, "Rh 4d": 0.92, "Cu 3d": 0.26}}, "ground_state": {"method": "r²SCAN", "program": "our DFT code", "energy_above_hull_meV_per_atom": 38, "magnetic_order": "ferromagnetic"}, "notes_on_the_results": {"notes": ["Within 1.5 eV of the Fermi level the density of states, per eV and atom and averaged over about 0.1 eV, is highest (2.46) at −1.30 eV. Within 1.5 eV of the Fermi level it is lowest (0.29) at +1.40 eV.", "The remaining notes are on the crystal's structure and ground state.", "The ground state leaves out spin–orbit coupling, which is strong on Rh, and can change or remove the moments, and with them the order and any gap."]}, "run_times": {"this_property": ["Our DFT code, r²SCAN single point with density of states (11 atoms, 441 k-points, 2,704-point k-mesh for the density of states, spin-polarised): 7.1 min on 16 vCPUs (Intel Xeon)."]}}